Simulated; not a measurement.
{"formula": "NiV2O6", "space_group": "Amm2", "property": "effective masses", "method": {"name": "r²SCAN+U without spin–orbit coupling or phonons, as the bare bands' conductivity masses, averaged over each edge's carriers at 300 K", "program": "The DFT code and BoltzTraP2 26.3.1"}, "notes": ["A carrier's mass is the harmonic mean over directions.", "The distance to the next band is the least at one k-point, among the states within 0.1 eV of the edge.", "The masses are averaged over magnetic domains.", "The moments are held in their order, which a real crystal may have lost at 300 K. Another order, even of nearly the same energy, can halve or double a heavy mass.", "These masses can depend strongly on the U, and with the same U two codes differed by a quarter in one of our tests. Real carriers in such a crystal may hop as small polarons, which are left out.", "The remaining notes are on the crystal's structure and ground state.", "In our tests on oxides of divalent Mn or Ni, the gap in r²SCAN with a U was mostly too narrow, by up to 1.8 eV.", "r²SCAN+U can choose the wrong magnetic order, or give one to a crystal that really has none."], "caution": "Some of these results are doubtful; see the notes after them.", "structure": {"cell": {"a": 5.146, "b": 5.434, "c": 9.304}, "sites": [["Ni", "2a", 0, 0, 0], ["V", "2a", 0, 0, 0.384], ["V", "2b", 0.5, 0, 0.5135], ["O", "2a", 0, 0, 0.2083], ["O", "2b", 0.5, 0, 0.6821], ["O", "8f", 0.2428, 0.2218, 0.4513]], "relaxed_in": "r²SCAN+U (U = 2.4 eV on Ni and 1 eV on V)", "starting_structure": "a calculated one from the Alexandria database"}, "values": {"electron_mass_mₑ": 2.9, "electron_masses_by_direction_mₑ": {"along b": 1.9, "along a": 2.2, "along c": 26}, "electron_density_of_states_mass_mₑ": 3.8, "effective_density_of_conduction_states_at_300_K_per_cm3": 1.8e+20, "distance_to_the_next_conduction_band_of_its_spin_eV": 0.32, "hole_mass_mₑ": 7.8, "hole_masses_by_direction_mₑ": {"along a": 4.7, "along b": 7.0, "along c": 34}, "hole_density_of_states_mass_mₑ": 9.5, "effective_density_of_valence_states_at_300_K_per_cm3": 7.3e+20, "distance_to_the_next_valence_band_of_its_spin_eV": 0.03}, "ground_state": {"method": "r²SCAN+U", "program": "dft", "energy_above_hull_meV_per_atom": 99, "magnetic_order": "antiferromagnetic"}, "notes_on_the_results": {"notes": ["The magnetic cell is twice as large as the crystal's primitive cell. That folds the bands, so the next band can be the same one, brought from another wavevector.", "The remaining notes are on the crystal's structure and ground state.", "Another structure of this formula, a measured one (COD 2002496) in space group P-1, lies 99 meV per atom below the crystal."], "on_the_method": {"known_error": "We have no test on magnets or on bands as narrow as its holes', whose masses depend strongly on the functional and the U, and whose real carriers often hop as small polarons."}}, "run_times": {"this_property": ["r²SCAN+U single point with band energies, 6 runs (18 atoms, 144 k-points, spin-polarised): from 22 s (bands at 1 k-point) to 1.7 min (bands at 320 k-points) on 16 vCPUs (AMD EPYC), summing to 5.9 min.", "BoltzTraP2, band interpolation and Boltzmann transport (18 atoms, 16 bands, 347 irreducible k-points): 9 s on 4 vCPUs (Intel Xeon).", "Together these used 95 vCPU-minutes."]}}